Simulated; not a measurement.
{"formula": "Cs2KAgF6", "space_group": "Fm-3m", "property": "lattice thermal conductivity", "of": {"temperature_K": 600}, "method": {"name": "the phonons' Boltzmann equation with three-phonon, four-phonon and isotope scattering but none by spins, and wave-like tunnelling between branches, on forces from r²SCAN", "program": "The DFT code, phono3py 4.13 and FourPhonon 1.3, with our own scripts for the force constants", "known_error": "In our tests near 300 K, some in PBEsol, crystals that were too anharmonic for this method or had imaginary modes came out at 0.3 to 4 times the measured value."}, "notes": ["Wavevectors q are in the reciprocal axes of the conventional cell.", "The remaining notes are on the crystal's structure and ground state.", "r²SCAN can choose the wrong magnetic order, or give one to a crystal that really has none."], "caution": "Some of these results are doubtful; see the notes after them.", "structure": {"cell": {"a": 9.211}, "sites": [["Cs", "8c", 0.25, 0.25, 0.25], ["K", "4a", 0, 0, 0], ["Ag", "4b", 0.5, 0.5, 0.5], ["F", "24e", 0.2745, 0, 0]], "relaxed_in": "r²SCAN", "starting_structure": "a measured one from the Crystallography Open Database"}, "values": {"conductivity_W_per_m_K": null}, "ground_state": {"method": "r²SCAN", "program": "dft", "energy_above_hull_meV_per_atom": 0, "magnetic_order": "antiferromagnetic"}, "notes_on_the_results": {"notes": ["The conductivity isn't settled, since in displacements as large as thermal motion's at 600 K the cubic forces are 39.9% of the harmonic ones, and we trust force constants of the lattice at rest only up to 30%. The fitted force constants give no imaginary phonon.", "Its phonons' widths are on average 43.5% of their frequencies, counting none as over 100%, where we trust this perturbation theory only up to 8%. Without four-phonon scattering, whose calculated rates are unsure once they are so high, the mean width would be 4.6%. The solution itself came to 0.47 W/(m K), as a mean over directions. That and the figures below may be far off, and count as no values. In our tests, crystals that were too anharmonic mostly came out at 0.4 to 0.9 times their measured conductivities, but CuI at 4 times. The force constants were fitted to the forces in 26 randomly displaced supercells, with Born charges found by perturbation theory with PBEsol+U, on the crystal as relaxed in that, with a U of 5 eV on Ag.", "The forces are those of the antiferromagnetic state that was calculated, at 0 K. Its spins then have less symmetry than the crystal, so the fit averages the force constants over their domains, and misses the harmonic forces by 0.7%. Heat that the spins carry is left out, and so is their scattering of phonons. That scattering would lower the lattice's part, above all where the spins are disordered. In our test at 300 K, MnF₂, MnO and MnTe, and NiO and Fe₂O₃ with a U, came out at 0.7 to 1.4 times their measured conductivities, but Cr₂O₃ at 3.4 times.", "The heat capacity is 2.07 MJ/(m³ K). In displacements as large as classical thermal motion's, the cubic forces are 40% of the harmonic ones. The strongest bonds set that figure, which says little of a loosely held atom. Over all the modes, most of which carry little heat, the phonons' widths are on average 43.5% of their frequencies, and would be 4.6% without four-phonon scattering. Four-phonon collisions make 48% of the scattering of those that carry the heat.", "Half of the heat is carried by phonons below 31 cm⁻¹, and nine tenths below 147, in a spectrum that reaches 476 and whose widest gap runs from 232 to 384. Half is carried by free paths of over 4.4 nm, in modes that hold 0.59% of the heat capacity. Half is carried by phonons that are faster than 1.9 km/s, and half by those that live longer than 1.9 ps. These medians follow whichever modes still carry the heat, so more scattering can raise them.", "By frequency, in steps of 25 cm⁻¹ from zero, the shares of the heat are 31, 48, 3, 7, 0, 0, 1, 3 and 4%, with 2% above 225. By branch, counted from the lowest at each wavevector, the first 6 carry 26, 27, 26, 0, 0 and 0%, and the other 24 together 20%.", "These are the 8 modes with the largest shares of the heat on this mesh of 729 wavevectors, each with its number of equivalent wavevectors, its frequency, speed and lifetime, and their joint share: branch 3 at q = (1/9, 1/9, 1/9), ×8, 23 cm⁻¹, 3.2 km/s, 4.5 ps, 10.2%; branch 3 at q = (2/9, 0, 0), ×6, 31 cm⁻¹, 3.4 km/s, 4.5 ps, 7.8%; branch 1 at q = (1/9, 1/9, 1/9), ×8, 16 cm⁻¹, 2.2 km/s, 6.1 ps, 6.3%; branch 2 at q = (1/9, 1/9, 1/9), ×8, 16 cm⁻¹, 2.2 km/s, 6.1 ps, 6.3%; branch 2 at q = (1/3, 1/9, 1/9), ×24, 26 cm⁻¹, 2.0 km/s, 2.7 ps, 5.1%; branch 1 at q = (1/3, 1/9, 1/9), ×24, 24 cm⁻¹, 1.8 km/s, 2.6 ps, 4.0%; branch 2 at q = (2/9, 2/9, 0), ×12, 27 cm⁻¹, 2.0 km/s, 3.8 ps, 3.8%; branch 3 at q = (1/3, 1/9, 1/9), ×24, 45 cm⁻¹, 2.5 km/s, 1.3 ps, 3.7%. The modes nearest Γ also stand for the longer waves that the mesh misses, so their shares, and those of the lowest frequencies, depend on the mesh. The four-phonon rates are sampled at random, so the lifetime and share of a mode that is scattered mostly that way can be far off.", "It would be 128% higher without four-phonon scattering, the same with one isotope of each element, and the same by relaxation times. The rise without four-phonon scattering is more than those collisions' share suggests, partly since it rests on modes with little other scattering, which are sampled coarsely. Tunnelling between modes gives 59% of it, or 0.28 W/(m K), which is left out of the shares of the heat above. Our own correction for the longest sound waves, which phono3py's mesh samples poorly, gives 7% of the conductivity. In grains of 100 nm, whose walls scatter every phonon, it is 0.46 W/(m K), or 98% as much. That includes 0.28 W/(m K) of tunnelling, which was calculated again with the walls' scattering added to the modes' widths. Of the heat in those grains, tunnelling aside, half is carried below 31 cm⁻¹ and nine tenths below 168, and the lowest three branches carry 78%. Tunnelling isn't calculated again for the mean values without four-phonon scattering and with one isotope of each element, but is held at 0.28 W/(m K).", "By the fitted force constants, the lowest optical mode at Γ is 46 cm⁻¹, with 100% of its kinetic energy on F; and the lowest mode of the waves that double the cell, at X, is 46 cm⁻¹, moving the atoms mostly along the wavevector, with 100% of its kinetic energy on Cs. A mode can be low because its atoms are heavy, so these shares needn't show which atom is held most loosely.", "At 600 K its phonons are strongly damped. Heat then also shifts their frequencies, which is left out, and can change the value by a third or more.", "A separate calculation of its harmonic spectrum, by frozen waves, found no imaginary mode at its own wavevectors.", "The remaining notes are on the crystal's structure and ground state.", "Without a U, the gap in r²SCAN of a compound with moments on an open d shell can be several times too narrow."]}, "run_times": {"this_property": ["Drawing of randomly displaced supercells: 1 s on 4 vCPUs (AMD EPYC).", "r²SCAN single point, 30 runs (spin-polarised): from 19 s (60 atoms, 6 k-points) to 74 s (100 atoms, 2×2×2 k-mesh) on 16 vCPUs (AMD EPYC), summing to 21 min.", "PBEsol+U single point, 2 runs (20 atoms, spin-polarised): 11 s (36 k-points) and 22 s (108 k-points) on 4 vCPUs (AMD EPYC).", "PBEsol+U relaxation (20 atoms, 36 k-points, spin-polarised, 5 steps): 8 s on 16 vCPUs (AMD EPYC).", "PBEsol+U single point with band energies, 2 runs (20 atoms, 108 k-points, spin-polarised): 13 s (bands at 40 k-points) and 17 s (bands at 31 k-points) on 16 vCPUs (AMD EPYC).", "PBEsol+U DFPT permittivity and Born charges with their ground state (20 atoms, 64 k-points, further k-points of its own for the field's response, spin-polarised): 48 s on 16 vCPUs (AMD EPYC).", "phono3py and FourPhonon, phonon Boltzmann transport with three-phonon scattering and randomly sampled four-phonon processes, after a fit of force constants to given forces (10 atoms, 729 three-phonon q-points): 54 s on 16 vCPUs (AMD EPYC).", "Together these used 6.2 vCPU-hours."]}}